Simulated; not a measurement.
{"formula": "KMnFeCl6", "space_group": "P312", "property": "relaxed structure and formation energy", "method": {"name": "r²SCAN+U+rVV10 (U = 1.7 eV on Mn and 2.5 eV on Fe)", "program": "dft", "known_error": "On oxides and halides with a U in our tests, it missed measured formation enthalpies by 0.03 eV per atom and volumes by 2% on average. Its competing phases and elements may have used any of our builds. Put on one zero, their energies agreed within 0.13 meV per atom in nine of ten, but about one magnetic run in fifty ended in another state."}, "notes": ["A learned potential took the relaxation's first steps, and DFT finished it. No distortion of lower symmetry was looked for, except any that an order of spins or orbitals brings, so the crystal may be unstable against one.", "The hull is built from a list of measured and predicted phases of these elements, in the same method. Most of those were relaxed by a learned potential and then loosely by DFT, which in a few left the potential's cell as it was.", "The energies of the metals with a U, and of O₂, F₂ and Cl₂, each have a shift that is fitted to measured formation enthalpies.", "The formation energy is relative to bcc K, Mn's fitted energy, Fe's fitted energy and Cl₂'s fitted energy.", "Our list of phases has no other structure of this formula, so none was compared.", "In our tests on five chlorides and bromides, the gap in r²SCAN with a U was up to 1.5 eV too narrow.", "r²SCAN+U+rVV10 can choose the wrong magnetic order, or give one to a crystal that really has none."], "structure": {"cell": {"a": 6.418, "c": 6.673}, "sites": [["K", "1a", 0, 0, 0], ["Mn", "1d", "1/3", "2/3", 0.5], ["Fe", "1f", "2/3", "1/3", 0.5], ["Cl", "6l", 0.3787, 0.0149, 0.7089]], "relaxed_in": "r²SCAN+U+rVV10 (U = 1.7 eV on Mn and 2.5 eV on Fe)", "before_relaxation": {"source": "a calculated one from the Alexandria database", "space_group": "P1", "cell": {"a": 6.363, "b": 6.425, "c": 6.972, "alpha": 90.17, "beta": 91.2, "gamma": 118.71}, "sites": [["K", "1a", 0, 0, 0], ["Mn", "1a", 0.3327, 0.6704, 0.4989], ["Fe", "1a", 0.6654, 0.3265, 0.5003], ["Cl", "1a", 0.3734, 0.0114, 0.6947], ["Cl", "1a", 0.3807, 0.3808, 0.2959], ["Cl", "1a", 0.6209, 0.6247, 0.7013], ["Cl", "1a", 0.6315, 0.015, 0.2945], ["Cl", "1a", 0.9868, 0.3739, 0.707], ["Cl", "1a", 0.9936, 0.6269, 0.3039]]}}, "values": {"formation_energy_eV_per_atom": -1.524, "energy_above_hull_meV_per_atom": 15, "band_gap_eV": 1.59, "gap_is_direct": false, "least_direct_gap_eV": 1.62, "density_g_per_cm3": 2.53, "volume_Å3_per_atom": 26.45, "magnetic_order": "ferrimagnetic", "kind_of_order_is_decided_in_this_method": true, "net_moment_μB_per_formula_unit": 0.0, "dimensions_of_bonding": 3, "is_polar": false, "nearest_neighbours_Å": {"Fe–Cl": 2.4, "Mn–Cl": 2.52, "K–Cl": 3.08}, "neighbours": {"K": "6 Cl at 3.08 Å [KCl₆ octahedron, angles 84 to 98°]", "Mn": "6 Cl at 2.52 Å [MnCl₆ octahedron, angles 80 to 96°]", "Fe": "6 Cl at 2.40 Å [FeCl₆ octahedron, angles 85 to 96°]", "Cl": "1 Fe at 2.40 Å, 1 Mn at 2.52 Å (Fe–Cl–Mn 98°) and 1 K at 3.08 Å"}, "shortest_distances_of_other_pairs_Å": {"Mn–Fe": 3.71}, "lowest_mixture_of_other_formulas": [{"formula": "KFeCl4", "space_group": "P2_1/c", "share_of_atoms": 0.667, "formation_energy_eV_per_atom": -1.492, "structure_is_from": "the Materials Project"}, {"formula": "MnCl2", "space_group": "R-3m", "share_of_atoms": 0.333, "formation_energy_eV_per_atom": -1.635, "structure_is_from": "the Materials Project"}], "energy_above_that_mixture_meV_per_atom": 15}, "notes_on_the_results": {"notes": ["The crystal's relaxation began in space group P1 with 9 atoms in the primitive cell, and ended within 0.03 Å of the higher symmetry of space group P312.", "Through its 6 Cl, Mn shares edges with 3 Fe. Through its 6 Cl, Fe shares edges with 3 Mn. That count leaves out K.", "Occupations of the d shells' natural orbitals, out of 1 for each spin, with U = 2.5 eV on Fe and 1.7 eV on Mn: Mn, majority 1.00 × 3, 0.99 × 2 and minority 0.10 × 2, 0.03 × 2, 0.02; Fe, majority 1.00 × 5 and minority 0.32 × 2, 0.08 × 3.", "The band gap is indirect, from a point near k = (0, 0, 0.33) to Γ. Both edges of the gap belong to the spin of the positive moments. The least direct gap within one spin lies at a point near k = (0, 0, 0.23). Here k is in the reciprocal axes of the conventional cell."]}, "run_times": {"relaxation_and_ground_state": ["The learned potential PET-OMat, first guess at the structure, which DFT may not use (9 atoms): 9 s on 4 vCPUs (AMD EPYC).", "r²SCAN+U+rVV10 single point, 7 runs (spin-polarised): from 10 s (9 atoms, 48 k-points) to 15 s (18 atoms, 18 k-points, light settings) on 16 vCPUs (Intel Xeon), summing to 78 s.", "r²SCAN+U+rVV10 single point, 6 runs (9 atoms, spin-polarised): from 19 s (3×3×3 k-mesh, light settings) to 45 s (48 k-points) on 4 vCPUs (Intel Xeon), summing to 2.5 min.", "r²SCAN+U+rVV10 relaxation, 7 runs (spin-polarised): from 22 s (9 atoms, 48 k-points, 7 steps) to 68 s (18 atoms, 96 k-points, 2 steps) on 16 vCPUs (Intel Xeon), summing to 5.2 min.", "r²SCAN+U+rVV10 single point with band energies, 2 runs (9 atoms, 192 k-points, spin-polarised): 24 s (bands at 23 k-points) and 50 s (bands at 176 k-points) on 16 vCPUs (Intel Xeon).", "Together these used 2.2 vCPU-hours."]}}